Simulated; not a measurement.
{"formula": "La3Cu2Zn3", "space_group": "Cmcm", "property": "optical response and colour of a metal", "method": {"name": "r²SCAN", "program": "dft", "known_error": "In our tests on 21 metals, its reflectance near 633 nm missed the measured one by 4 percentage points in the median, but by 19 to 28 in copper, TiN and AuAl₂, and in an earlier test by 38 in VN."}, "notes": ["The spectrum is that of independent particles, without local fields or spin–orbit coupling. The free electrons' damping isn't calculated, but taken as 0.1 eV. The transitions between bands are smeared by 0.1 eV, and their lifetimes, which would smooth peaks and dips, are left out.", "A reflectance is a flat surface's at normal incidence, and the colour is that of its mirror reflection in daylight. They and ε are means over polarisations. The film is free-standing and has that mean ε, and the sunlight is AM1.5G. The sphere is far smaller than the wavelength, and a value for a range is a mean over photon energy.", "r²SCAN puts the filled d bands of Cu too high, so any transitions from them begin too low, in a true metal by some tenths of an eV. r²SCAN misplaces the f levels of La, so the transitions from or to them are unreliable.", "The lowest plasmon is taken as the first energy at which ε₁ rises through zero with an ε₂ under 2, or under 5 if that zero is sharp. The strongest peak of energy loss can lie far higher. Over 8 eV ε₁ often grazes zero, so the plasmon can be many eV wide, and another zero could have counted. Its energy hasn't been tested against measurement."], "values": {"unscreened_plasma_energy_of_free_electrons_eV": 2.95, "least_unscreened_plasma_energy_over_polarisations_eV": 2.44, "polarisation_of_plasmon_and_onset": "along a", "lowest_plasmon_eV": 12.17, "interband_onset_eV": null, "reflectance_percent": {"450 nm": 59, "550 nm": 63, "633 nm": 63, "650 nm": 63}, "permittivity_at_633_nm": {"ε1": -8.4, "ε2": 19}, "interband_ε2": {"0.5 eV": 86, "0.75 eV": 65, "1 eV": 52, "1.25 eV": 37, "1.5 eV": 26, "2 eV": 19, "3 eV": 7.9, "5 eV": 5.2}, "plasmonic_quality_−ε1/ε2_at_633_nm": 0.44, "colour_CIELAB": {"L*": 83, "a*": -1, "b*": 3, "C*": 3}, "sunlight_absorbed_by_an_opaque_piece_percent": 35, "daylight_through_a_10_nm_film_percent": 25, "width_of_hyperbolic_range_eV": 0.0, "absorption_of_a_small_sphere_in_water_um2_per_um3": {"400 to 700 nm": 21, "700 to 1350 nm": 4.4}, "mean_interband_ε2_from_800_to_2500_nm": 51}, "structure": {"cell": {"a": 4.596, "b": 10.084, "c": 15.369}, "sites": [["La", "4c", 0, 0.0974, 0.25], ["La", "8f", 0, 0.4049, 0.1044], ["Cu", "8f", 0, 0.2984, 0.5982], ["Zn", "4c", 0, 0.7974, 0.25], ["Zn", "8f", 0, 0.1207, 0.0377]], "relaxed_in": "r²SCAN", "starting_structure": "a calculated one from the Alexandria database"}, "ground_state": {"method": "r²SCAN", "program": "dft", "energy_above_hull_meV_per_atom": 15, "magnetic_order": "none"}, "notes_on_the_results": {"notes": ["The free electrons' plasma energy is 2.95 eV (3.2 along a, 2.4 along b and 3.1 along c). The plasmon is given for light polarised along a, where the crystal conducts best. With the transitions between bands, the lowest plasmon lies at 12.17 eV, where that polarisation's ε₁ rises through zero and ε₂, with the free electrons' part, is 0.44.", "For light polarised along a, the ε₂ of the transitions between bands is already over 1 at 0.3 eV, the lowest energy that is looked at, so no onset is given. A clear window, in which it stays under 1 just above the plasmon, is looked for only where the plasmon lies under 5 eV.", "At 633 nm, depending on the polarisation, it reflects 64% along a, 63% along b and 61% along c, a contrast of 3 points.", "The absorption of a small sphere of it in water has no strong, clear peak between 0.5 and 5 eV, but rises to 97 μm² per μm³ by 5 eV. The sphere's plasmon needs ε₁ near −3.5 and a small ε₂.", "From 0.3 eV, the lowest energy that is looked at, to 0.78 eV, ε₁ is negative for one polarisation and positive for another. But to count as hyperbolic it has to be larger in size than ε₂ in both, and no such range is 0.05 eV wide. Within that stretch it comes nearest at 0.52 eV, where ε is −27 + 92i along a, 13 + 101i along b and −16 + 78i along c."]}, "run_times": {"this_property": ["r²SCAN single point with independent-particle optics (16 atoms, 225 k-points, 283 bands, k·p interpolation between the k-points): 1.9 min on 16 vCPUs (AMD EPYC)."]}}